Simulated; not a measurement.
{"series": "on bare Mo(110): a precursor of Si dissociates at its bond to H", "what_changes": "the rest of the precursor", "about": "These values are gathered from the members' own records, and the series may have further members that aren't given here. A pair of members is compared in the methods that have both. The methods disagree on it if two put it in opposite orders, each by more than any stated margin, and it's otherwise too close to tell if one is within that margin. Signs are counted likewise. A percentage is null where the mean size is within the margin. Agreement between methods doesn't show that they're right.", "quantities": [{"quantity": "the largest rise on the whole way from the reactants to the products, any desorption included, in eV", "methods_and_checks": ["Plane-wave PAW DFT on slabs in the DFT code, with no zero-point terms. A learned potential proposed the structures, r²SCAN+rVV10 converged them, and any other method is a single point on those. This sort of step missed our check against measurements. Against 10 barriers from the gas to the dissociation of H₂, CH₄ and NH₃ on elemental metals, derived from experiments, r²SCAN+rVV10 was off by 0.34 eV on average (55% of their mean size), and too low in 9. Of 24 differences over 0.3 eV between those cases, r²SCAN+rVV10 had the right sign in 24, and was off by 0.26 eV (35%) on average. Most of the references are for a rigid face, where ours relaxes. That of H₂ on Ru is on the way in from the gas, where ours is a later saddle. No precursor was checked. RPBE has no dispersion term, so can put a state that dispersion binds, as it does a large adsorbed molecule, far too high. The methods' agreement is therefore also counted without it."], "members": [{"member": "SiHMe₃", "note": "No saddle was found.", "r²SCAN+rVV10": 0.0}, {"member": "SiH₄", "r²SCAN+rVV10": 0.0, "rev-vdW-DF2": 0.0, "RPBE": 0.01}]}, {"quantity": "the reaction energy, in eV", "methods_and_checks": ["Plane-wave PAW DFT on slabs in the DFT code, with no zero-point terms. A learned potential proposed the structures, r²SCAN+rVV10 converged them, and any other method is a single point on those. This sort of step missed our check against measurements. Against 10 barriers from the gas to the dissociation of H₂, CH₄ and NH₃ on elemental metals, derived from experiments, r²SCAN+rVV10 was off by 0.34 eV on average (55% of their mean size), and too low in 9. Of 24 differences over 0.3 eV between those cases, r²SCAN+rVV10 had the right sign in 24, and was off by 0.26 eV (35%) on average. Most of the references are for a rigid face, where ours relaxes. That of H₂ on Ru is on the way in from the gas, where ours is a later saddle. No precursor was checked. RPBE has no dispersion term, so can put a state that dispersion binds, as it does a large adsorbed molecule, far too high. The methods' agreement is therefore also counted without it."], "members": [{"member": "SiHMe₃", "r²SCAN+rVV10": -2.14, "rev-vdW-DF2": -1.86, "RPBE": -0.61}, {"member": "SiH₄", "r²SCAN+rVV10": -3.23, "rev-vdW-DF2": -2.85, "RPBE": -2.21}], "agreement": {"margin": 0.03, "all methods but RPBE": {"on_each_member's_sign": {"agree": 2, "disagree": 0}, "on_each_pair's_order": {"agree": 1, "disagree": 0}}, "all methods": {"on_each_member's_sign": {"agree": 2, "disagree": 0}, "on_each_pair's_order": {"agree": 1, "disagree": 0}}, "rev-vdW-DF2 against r²SCAN+rVV10": {"on_each_member's_sign": {"agree": 2, "disagree": 0}, "on_each_pair's_order": {"agree": 1, "disagree": 0}, "mean_difference": 0.33, "mean_absolute_difference_as_percent_of_the_mean_size": 12.3, "mean_absolute_difference_in_changes_between_members_as_percent_of_their_mean_size": 9.2}, "RPBE against r²SCAN+rVV10": {"on_each_member's_sign": {"agree": 2, "disagree": 0}, "on_each_pair's_order": {"agree": 1, "disagree": 0}, "mean_difference": 1.28, "mean_absolute_difference_as_percent_of_the_mean_size": 47.5, "mean_absolute_difference_in_changes_between_members_as_percent_of_their_mean_size": 46.8}}}]}